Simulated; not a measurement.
{"formula": "V6CoIr", "space_group": "Pm-3", "property": "Bader charges", "method": {"name": "r²SCAN, with Bader's analysis of the density", "program": "our DFT code", "known_error": "In our tests on over 100 crystals, our DFT code's and VASP's mean charges of an element differed by 0.01 e in the median, and by about 0.3 e at most, in perchlorates, where our DFT code's match a calculation with all the electrons."}, "notes": ["A Bader charge is not an oxidation state: in a salt it's usually smaller, and in an alloy it also counts how the atoms share the space.", "Our own script averages the atoms' charges, and gives any maximum of the density on a bond between two like atoms of a non-metal or metalloid to those atoms.", "Electrons between the atoms, as in an electride, count as an atom's unless the density has a maximum there.", "The values leave out spin–orbit coupling.", "The remaining notes are on the crystal's structure and ground state.", "r²SCAN puts the magnetic metals Cr, Fe and Co too low in energy beside many of their compounds, so one that has been made can seem unstable, most of all where that element is among its competing phases."], "caution": "The crystal's structure or ground state is in some doubt; see the notes after the results.", "values": {"mean_charges_e": {"V": 0.66, "Co": -1.5, "Ir": -2.47}, "mean_basin_volumes_Å3": {"V": 10.8, "Co": 16.4, "Ir": 22.2}}, "structure": {"cell": {"a": 4.695}, "sites": [["V", "6f", 0.246, 0, 0.5], ["Co", "1a", 0, 0, 0], ["Ir", "1b", 0.5, 0.5, 0.5]], "relaxed_in": "r²SCAN", "starting_structure": "a calculated one from the Materials Project"}, "ground_state": {"method": "r²SCAN", "program": "our DFT code", "energy_above_hull_meV_per_atom": 13, "magnetic_order": "antiferromagnetic"}, "notes_on_the_results": {"notes": ["The remaining notes are on the crystal's structure and ground state.", "DFT often gives a metal weak moments that the real one lacks, so this one's may not be real."]}, "run_times": {"this_property": ["Our DFT code, r²SCAN single point with Bader charges (16 atoms, 432 k-points, spin-polarised): 59 s on 16 vCPUs (AMD EPYC)."]}}